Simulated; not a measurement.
{"formula": "K2AgAlAs2", "space_group": "Ibam", "property": "Bader charges", "method": {"name": "r²SCAN+rVV10, with Bader's analysis of the density", "program": "our DFT code", "known_error": "In our tests on over 100 crystals, our DFT code's and VASP's mean charges of an element differed by 0.01 e in the median, and by about 0.3 e at most, in perchlorates, where our DFT code's match a calculation with all the electrons."}, "notes": ["A Bader charge is not an oxidation state: in a salt it's usually smaller, and in an alloy it also counts how the atoms share the space.", "Our own script averages the atoms' charges, and gives any maximum of the density on a bond between two like atoms of a non-metal or metalloid to those atoms.", "The remaining notes are on the crystal's structure and ground state.", "The gap in r²SCAN+rVV10 is typically 20 to 30% too narrow, by our tests."], "values": {"mean_charges_e": {"K": 0.74, "Ag": 0.02, "Al": 1.99, "As": -1.75}, "mean_basin_volumes_Å3": {"K": 22.1, "Ag": 21.1, "Al": 7.4, "As": 37.7}}, "structure": {"cell": {"a": 6.224, "b": 15.352, "c": 6.2}, "sites": [["K", "8j", 0.218, 0.1743, 0], ["Ag", "4a", 0, 0, 0.25], ["Al", "4b", 0.5, 0, 0.25], ["As", "8j", 0.2115, 0.4027, 0]], "relaxed_in": "r²SCAN+rVV10", "starting_structure": "a calculated one, made by putting other elements into a structure from the Materials Project or the Crystallography Open Database and relaxing it with the learned potential PET-OMat"}, "ground_state": {"method": "r²SCAN+rVV10", "program": "our DFT code", "energy_above_hull_meV_per_atom": 6, "magnetic_order": "none"}, "run_times": {"this_property": ["Our DFT code, r²SCAN+rVV10 single point with Bader charges (12 atoms, 147 k-points): 51 s on 4 vCPUs (Intel Xeon)."]}}